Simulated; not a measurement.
{"formula": "MgFe2Pt9", "space_group": "P4/mmm", "property": "altermagnetism and spin splitting", "method": {"name": "r²SCAN", "program": "dft", "known_error": "Its classing of a given order agreed with a second analysis for all 137 antiferromagnets in our tests, so it is as sure as the calculated order and structure."}, "notes": ["These values belong to the calculated collinear order, which may well not be the real one, and another order would have others.", "In the calculated order, spins are opposed in all of the Fe–Fe pairs at 3.86 Å and in none at 3.91 Å. The real crystal's pattern can be another.", "The values leave out spin–orbit coupling.", "The remaining notes are on the crystal's structure and ground state.", "r²SCAN can give a metal moments that are too large, or that the real one lacks, and can choose the wrong order."], "caution": "The crystal's structure or ground state is in some doubt; see the notes after the results.", "structure": {"cell": {"a": 3.906, "c": 11.656}, "sites": [["Mg", "1a", 0, 0, 0], ["Fe", "2g", 0, 0, 0.3342], ["Pt", "1c", 0.5, 0.5, 0], ["Pt", "2e", 0, 0.5, 0.5], ["Pt", "2h", 0.5, 0.5, 0.3352], ["Pt", "4i", 0, 0.5, 0.1717]], "relaxed_in": "r²SCAN", "starting_structure": "a calculated one from the Alexandria database"}, "values": {"is_altermagnet": false, "largest_spin_moment_within_a_sphere_μB": 3.59}, "ground_state": {"method": "r²SCAN", "program": "dft", "energy_above_hull_meV_per_atom": 0, "magnetic_order": "antiferromagnetic", "kind_of_order_is_decided_in_this_method": false}, "notes_on_the_results": {"notes": ["It isn't an altermagnet, since a translation takes one spin's atoms to the other's, which makes the two spins' bands the same at every k-point. None of the orders that were searched is one.", "The remaining notes are on the crystal's structure and ground state.", "The magnetic order is undecided, since the lowest states are too close to rank with confidence."]}}